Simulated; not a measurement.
{"formula": "CaY3Pt2", "space_group": "Pmc2_1", "property": "plasma frequency and Fermi velocity", "method": {"name": "r²SCAN", "program": "The DFT code and BoltzTraP2 26.3.1", "known_error": "In our tests on 28 metals, its plasma frequencies missed the measured ones by 13% in the median and were mostly too high, most of all in the magnets Fe and FeSn, at 1.7 and 2.6 times the measured."}, "notes": ["BoltzTraP2 interpolated the bands from 812 irreducible k-points. The sums over the Fermi surface are at 300 K, without spin–orbit coupling. The plasma frequency is Drude's, unscreened. All electrons are taken to have one mean free path λ, which isn't calculated. Correlations that make electrons heavier are left out."], "structure": {"cell": {"a": 4.787, "b": 8.781, "c": 7.259}, "sites": [["Ca", "2a", 0, 0.083, 0], ["Y", "2a", 0, 0.3318, 0.3688], ["Y", "2b", 0.5, 0.1718, 0.6585], ["Y", "2b", 0.5, 0.4202, 0.0247], ["Pt", "2a", 0, 0.3523, 0.7603], ["Pt", "2b", 0.5, 0.1641, 0.2665]], "relaxed_in": "r²SCAN", "starting_structure": "a calculated one from the Alexandria database"}, "values": {"plasma_frequency_eV": 2.0, "rms_fermi_velocity_1e5_m_per_s": 1.99, "resistivity_times_mean_free_path_1e-16_ohm_m2": 26.7, "lowest_plasma_frequency_eV": 1.52, "highest_plasma_frequency_eV": 2.63, "resistivity_times_mean_free_path_along_best_axis_1e-16_ohm_m2": 15.5, "resistivity_times_mean_free_path_along_worst_axis_1e-16_ohm_m2": 44.7}, "ground_state": {"method": "r²SCAN", "program": "dft", "energy_above_hull_meV_per_atom": 19, "magnetic_order": "none"}, "notes_on_the_results": {"notes": ["The plasma frequency is 2.63 eV along a, 1.66 along b and 1.52 along c, with a root mean square of 2.00. On their own k-mesh, these sums have 0.98 states per eV and atom at the Fermi level.", "The resistivity times λ is 15.5 × 10⁻¹⁶ Ω m² along a, 39.2 along b and 44.7 along c, with a harmonic mean of 26.7."]}, "run_times": {"this_property": ["r²SCAN single point with band energies, 7 runs (12 atoms, 144 k-points): from 16 s (bands at 54 k-points) to 63 s (bands at 812 k-points) on 16 vCPUs (AMD EPYC), summing to 4.1 min.", "BoltzTraP2, band interpolation and Boltzmann transport, 4 runs (12 atoms, 8 bands): from 2 s (54 irreducible k-points) to 5 s (812 irreducible k-points) on 4 vCPUs (AMD EPYC), summing to 13 s.", "Together these used 67 vCPU-minutes."]}}